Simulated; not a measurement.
{"formula": "TlRuO4Cl", "space_group": "C2/m", "property": "band gap", "method": {"name": "HSE06, without phonons or spin–orbit coupling, but for the values that name the coupling", "program": "dft", "known_error": "In our tests on 13 compounds of Ru, Rh or Os without moments, to which it gave under 2.3 eV, HSE06's gap was always wider than the measured one, by 0.35 eV on average."}, "notes": ["HSE06's band edges were sought on its k-mesh, at points where the ground state's bands lie at or near their edges, and where its own levels pointed to a narrower gap. So a place that symmetry doesn't fix is usually taken from those bands, and is only rough.", "The change that spin–orbit coupling makes to the gap is from HSE06 made self-consistent with it.", "In our tests on five halides of Tl or Pb, HSE06's gap with the coupling was 0.4 to 1.0 eV narrower than the measured one.", "Coordinates of k are in the reciprocal axes of the conventional cell."], "values": {"band_gap_eV": 1.42, "gap_type": "indirect", "valence_top_at": "near k = (0.49, 0, −0.21)", "conduction_bottom_at": "Γ", "least_direct_gap_eV": 1.47, "least_direct_gap_at": "Γ", "band_gap_with_spin_orbit_eV": 1.43, "least_direct_gap_with_spin_orbit_eV": 1.48}, "structure": {"cell": {"a": 11.171, "b": 7.229, "c": 6.692, "beta": 102.27}, "sites": [["Tl", "4i", 0.1847, 0, 0.0425], ["Ru", "4i", 0.3633, 0, 0.7088], ["Cl", "4i", 0.0234, 0, 0.2666], ["O", "4i", 0.2985, 0, 0.4567], ["O", "4i", 0.4833, 0, 0.2112], ["O", "8j", 0.2056, 0.3282, 0.1616]], "relaxed_in": "r²SCAN+rVV10", "starting_structure": "a calculated one from the Alexandria database"}, "ground_state": {"method": "r²SCAN+rVV10", "program": "dft", "energy_above_hull_meV_per_atom": 141, "band_gap_eV": 0.74, "band_gap_with_spin_orbit_eV": 0.75, "magnetic_order": "none"}, "run_times": {"this_property": ["HSE06 single point with band energies, 2 runs (14 atoms): 14 s (18 k-points, bands at 1 k-point) and 34 s (4×4×4 k-mesh, bands at 3 k-points) on 16 vCPUs (Intel Xeon).", "HSE06+SOC single point with band energies (14 atoms, 18 k-points, bands at 1 k-point): 75 s on 16 vCPUs (Intel Xeon).", "Together these used 33 vCPU-minutes."]}}